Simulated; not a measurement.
{"molecule": "Cu(acac)(NH3)", "what": "The cross section and rate for the ionisation of (acetylacetonato)(ammine)copper by electrons, with its polarisability, in the gas", "formula": "C5H10CuNO2", "ligands": {"acac": "acetylacetonato", "NH3": "ammine"}, "about": "Each species is calculated as one molecule in vacuum, in its lowest form found. Molecules are chosen to fill series, and some have never been made.", "series": ["The ions of Cu(NH3)X, in the gas", "The ions of Cu(acac)L (L neutral), in the gas"], "method": {"structure": "The lowest form found of the neutral, a singlet, from starts that the learned potential OrbMol-v2 proposed. It was relaxed in ωB97X-D3(BJ), in PySCF.", "cross_section": "The binary-encounter-Bethe (BEB) model of Kim and Rudd (Phys. Rev. A 50, 3954), a formula with no fitted constant, on the binding and kinetic energies of Hartree–Fock orbitals from PySCF 2.15.1. Those are in def2-TZVP. The level with the largest share (96%) of the orbital that ωB97X-D3(BJ)'s ion lacks is moved to ωB97M-V's vertical ionisation energy, as is any that lies above that, and the others keep Hartree–Fock's energies, which are often too deep. The rates depend strongly on those levels, so they're rougher than the peak. It's the total over all the ions that a collision gives, but leaves out excitation followed by autoionisation. Orbitals of like energies are listed together. Atoms beyond Ne have that basis uncontracted, and SBKJC core potentials, after Huo and Kim (Chem. Phys. Lett. 319, 576). Ionisation from those cores is left out.", "on_G₀W₀'s_levels": "The same sum, on ωB97X-D3(BJ)'s orbitals in that basis, with their binding energies from PySCF's G₀W₀ (density-fitted, by analytic continuation), and with no level moved. Each estimates a band of the photoelectron spectrum, without spin–orbit coupling, though beyond about 20 eV a real band often breaks up into satellites. Levels that DFT puts deeper than 40 eV only keep DFT's energies, and are marked so. A level's make-up is Löwdin's, in the free atoms' orbitals.", "dipole_and_polarisability": "ωB97M-V without its VV10 term, in PySCF, with all electrons in x2c-TZVPPall and diffuse functions. The polarisability is the electronic part alone, from the dipole in small static fields."}, "checks_against_measurements": ["On 1 measured peak cross section of a transition metal's compound, BEB on Hartree–Fock's levels is off by 0.30 Å² (2.0%), but that is too few to judge. BEB on G₀W₀'s levels is off by 9.7%.", "The rates, and the cross sections away from the peak, aren't checked.", "On 23 measured first photoelectron bands of transition metals' compounds (mostly closed shells), G₀W₀ is off by a mean of 0.25 eV (2.6%) and at most 0.7 eV, which passes the limit of 5% that was set beforehand. Their deeper levels aren't checked.", "On 16 measured polarisabilities (of hydrides, halides, three metallocenes and OsO4), ωB97M-V is off by a mean of 0.31 Å³ (3.6%), which passes the limit of 6% that was set beforehand, as do its trends. It had no case like this one, so this counts as unchecked."], "doubts": ["Some of these results are doubtful; see the notes after them."], "vertical_ionisation_energy_eV": {"ωB97M-V": 7.03, "PBE0-D3(BJ)": 6.76, "r²SCAN-D4": 6.58, "B2GP-PLYP-D3(BJ)": 7.78}, "Hartree–Fock_orbitals_[binding_eV,kinetic_eV,electrons]": [[8.1, 40.2, 2], [9.1, 154.0, 2, "moved to the ionisation energy"], [11.0, 143.8, 2], [11.6, 181.1, 2], [11.6, 200.2, 2], [11.9, 157.3, 2], [11.9, 234.7, 2], [12.3, 180.6, 2], [13.1, 90.0, 2], [13.6, 67.5, 2], [14.1, 37.5, 2], [14.3, 54.0, 2], [14.7, 32.0, 2], [15.0, 63.2, 2], [15.4, 30.2, 2], [15.5, 50.5, 2], [15.8, 31.2, 2], [17.1, 38.1, 2], [17.5, 55.3, 2], [18.6, 44.1, 2], [18.8, 37.4, 2], [19.1, 47.5, 2], [21.0, 46.6, 2], [25.1, 37.7, 2], [26.7, 39.6, 2], [28.0, 43.8, 2], [32.7, 49.5, 2], [36.3, 70.0, 4], [90.5, 137.2, 6], [139.1, 72.0, 2], [305.8, 435.9, 10], [424.6, 601.9, 2], [557.9, 794.4, 4]], "BEB_cross_section_Å²": {"8 eV": 0.0827, "10 eV": 0.62, "12 eV": 1.2, "15 eV": 2.53, "20 eV": 6.08, "30 eV": 12.0, "50 eV": 17.8, "70 eV": 19.8, "100 eV": 20.1, "200 eV": 17.4, "500 eV": 11.1, "1000 eV": 7.0}, "its_peak": {"eV": 91, "Å²": 20.2}, "BEB_rate_coefficient_for_Maxwellian_electrons_m³_per_s": {"kT = 2 eV": {"value": 7.3e-16, "with_the_methods'_highest_and_lowest_ionisation_energies": [6.3e-16, 8.3e-16]}, "kT = 3 eV": {"value": 4.4e-15, "with_the_methods'_highest_and_lowest_ionisation_energies": [4e-15, 4.7e-15]}, "kT = 5 eV": {"value": 2.4e-14, "with_the_methods'_highest_and_lowest_ionisation_energies": [2.3e-14, 2.5e-14]}, "kT = 10 eV": {"value": 1.2e-13, "with_the_methods'_highest_and_lowest_ionisation_energies": [1.2e-13, 1.3e-13]}}, "on_G₀W₀'s_levels": {"G₀W₀_levels_[binding_eV,kinetic_eV,electrons,make-up]": [[7.0, 178.3, 2, "52% Cu 3d, 29% O 2p"], [7.7, 59.5, 2, "54% C 2p, 36% O 2p"], [8.4, 237.5, 4, "88% Cu 3d"], [8.6, 241.8, 4, "92% Cu 3d"], [9.6, 118.9, 2, "37% O 2p, 33% Cu 3d"], [10.2, 75.1, 2, "62% O 2p"], [11.7, 57.3, 2, "55% O 2p, 27% C 2p"], [12.3, 43.8, 2, "42% C 2p, 34% O 2p"], [13.0, 37.5, 2, "56% C 2p, 30% H 1s"], [13.0, 50.8, 2, "38% C 2p, 23% O 2p"], [13.7, 31.9, 2, "53% C 2p, 35% H 1s"], [13.8, 49.2, 2, "43% C 2p, 39% O 2p"], [13.8, 51.6, 2, "59% N 2p"], [14.5, 30.2, 4, "60% C 2p, 20% H 1s"], [15.3, 36.4, 2, "58% C 2p"], [15.5, 51.6, 2, "38% C 2p, 38% O 2p"], [16.7, 52.1, 2, "35% O 2p, 20% C 2p"], [18.1, 38.5, 4, "62% N 2p, 30% H 1s"], [18.6, 46.7, 2, "42% C 2p, 26% C 2s"], [21.8, 38.7, 2, "45% C 2s, 30% C 2p"], [23.2, 40.6, 2, "48% C 2s, 22% H 1s"], [23.8, 44.7, 2, "53% C 2s, 22% C 2p"], [29.2, 50.4, 2, "61% N 2s, 35% H 1s"], [30.5, 70.5, 4, "57% O 2s"], [77.5, 137.0, 6, "100% Cu 3p", "DFT's"], [121.3, 71.9, 2, "99% Cu 3s", "DFT's"], [279.7, 435.5, 10, "99% C 1s", "DFT's"], [393.6, 601.4, 2, "100% N 1s", "DFT's"], [521.8, 793.8, 4, "100% O 1s", "DFT's"]], "BEB_cross_section_Å²": {"8 eV": 0.116, "10 eV": 0.843, "12 eV": 1.86, "15 eV": 4.06, "20 eV": 8.79, "30 eV": 15.9, "50 eV": 22.4, "70 eV": 24.2, "100 eV": 24.4, "200 eV": 20.6, "500 eV": 13.1, "1000 eV": 8.21}, "its_peak": {"eV": 85, "Å²": 24.5}, "BEB_rate_coefficient_for_Maxwellian_electrons_m³_per_s": {"kT = 2 eV": 1.1e-15, "kT = 3 eV": 6.5e-15, "kT = 5 eV": 3.5e-14, "kT = 10 eV": 1.7e-13}, "agreement": "Its first level, at 6.99 eV, is 1% below ωB97M-V's vertical ionisation energy. Its peak is 22% above that on Hartree–Fock's levels, and its rate at kT = 3 eV is 48% above theirs."}, "in_ωB97M-V": {"dipole_moment_D": 3.9, "mean_polarisability_Å³": 16.0}, "atoms_in_ωB97X-D3(BJ)_Å": "Cu 0.000 0.000 0.000; C -0.147 3.949 1.329; C 0.386 2.692 0.668; O -0.403 1.692 0.741; C 1.652 2.746 0.060; C 2.340 1.699 -0.611; C 3.711 2.011 -1.187; O 1.925 0.522 -0.780; H 0.547 4.797 1.258; H -0.355 3.734 2.388; H -1.105 4.220 0.859; H 2.166 3.706 0.110; H 4.449 1.328 -0.737; H 3.698 1.809 -2.269; H 4.026 3.049 -1.015; N 0.111 -1.862 -0.651; H -0.600 -2.122 -1.326; H 0.120 -2.570 0.075; H 1.015 -1.871 -1.120", "notes_on_the_results": {"doubts": ["The double hybrid lies 0.75 eV outside the other functionals' range for the vertical ionisation energy. Either side may be wrong, as where one determinant describes a species badly."]}, "run_times": ["ωB97X-D3(BJ) relaxations of a neutral species, with its vibrations, and its single points in four functionals and with spin–orbit coupling, and its ions at that structure, its Hartree–Fock orbitals and its dipole in small fields, in PySCF (19 atoms): 1,532 s on 8 vCPUs (AMD EPYC).", "ωB97X-D3(BJ) single points of a neutral and its cation, with the neutral's Hartree–Fock orbitals and G0W0 levels, in PySCF (19 atoms): 294 s on 8 vCPUs (AMD EPYC)."]}